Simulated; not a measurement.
{"formula": "LaCuOSe", "space_group": "P4/nmm", "property": "quasiparticle band gap", "method": {"name": "G₀W₀ from r²SCAN with the DFT code's correction for the incomplete basis and the self-energy's off-diagonal terms, without phonons or spin–orbit coupling, but for the values that name the coupling", "program": "The DFT code, with the basis correction and the off-diagonal terms from", "known_error": "In our tests on 40 compounds of Cu, G₀W₀ from r²SCAN with the basis correction and the self-energy's diagonal alone missed 26 measured band gaps by 0.3 eV on average (by 14% in the median) and by 0.8 at worst, and was too wide in 6 and too narrow in 20. It lay from 0.19 eV below to 0.78 eV above the 14 measured optical gaps, which excitons can lower, and differed from them by 7% in the median. Spin–orbit coupling was included in those tests."}, "notes": ["For the gap with spin–orbit coupling, each band edge is moved as the coupling moves it in r²SCAN.", "G₀W₀'s conduction bottom may be another state than r²SCAN's. So any part of the coupling's effect that comes from lowering that bottom, and not from raising the valence top, may not apply.", "Excitons absorb light below this gap: by some tens of meV in a covalent semiconductor, by up to several tenths of an eV in an oxide, and by 1 to 4 eV where molecular ions or separate groups, such as NO₂⁻ or VO₄³⁻, hold them."], "values": {"band_gap_eV": 2.82, "gap_type": "direct", "valence_top_at": "Γ", "conduction_bottom_at": "Γ", "least_direct_gap_eV": 2.82, "numerical_error_eV": 0.25, "quasiparticle_weight_at_valence_top": 0.74, "quasiparticle_weight_at_conduction_bottom": 0.8, "gap_between_the_same_states_in_r²SCAN_eV": 2.06, "gap_between_the_same_states_with_bare_exchange_eV": 11.1, "band_gap_with_spin_orbit_eV": 2.77, "least_direct_gap_with_spin_orbit_eV": 2.77}, "measured": ["The measured band gap is 2.89 eV, the peak of the free exciton's emission, at 300 K, by photoluminescence, on an epitaxial film, taken here to be of the form with space group P4/nmm (Hiramatsu et al., Journal of Applied Physics, 2003).", "A measured gap includes the effects of vibrations and of spin–orbit coupling, which usually narrow it, and an optical one is lower again by the exciton's binding. Where the gap is indirect, a value that isn't said to be direct or indirect may be the lowest direct gap.", "Measured: band gap 2.8 eV (powder, diffuse reflectance absorption edge).", "Measured: band gap 2.8 eV (ZrCuSiAs type).", "Measured: band gap 2.82 eV.", "Measured: band gap 2.82 eV (tetragonal, direct)."], "structure": {"origin_choice": 2, "cell": {"a": 4.057, "c": 8.815}, "sites": [["La", "2c", 0.25, 0.25, 0.3596], ["Cu", "2a", 0.75, 0.25, 0], ["O", "2b", 0.75, 0.25, 0.5], ["Se", "2c", 0.25, 0.25, 0.8331]], "relaxed_in": "r²SCAN", "starting_structure": "a measured one from the Crystallography Open Database"}, "ground_state": {"method": "r²SCAN", "program": "dft", "energy_above_hull_meV_per_atom": 0, "band_gap_eV": 1.84, "magnetic_order": "none"}, "notes_on_the_results": {"notes": ["G₀W₀ changes the order of the bands at the bottom's k-point: another state there starts 0.22 eV lower in r²SCAN, but G₀W₀ lifts it further.", "On 50 k-points, with the screening and the empty bands cut off at 100 eV, G₀W₀'s gap is an unconverged 2.46 eV between the two states that form the edges with the basis correction, but before the bands mix. Extrapolating the mesh, from 16 and 50 points, changes that by 0.00 eV. The DFT code's own correction for the incomplete basis, taken from two further runs on that finer mesh, one without it and one with it and with the program's own choice of bands and screening cutoff, changes it by +0.43 eV. The self-energy's off-diagonal terms, which let the bands mix, are from one more run on that mesh, with more bands, and change the gap by −0.07 eV. The numerical error is about ±0.25 eV, mostly from the basis. The basis's share of that error isn't measured for this crystal, but is taken as 40% of the correction, and at least 0.25 eV. That of the mixing is taken as 1% of the gap.", "r²SCAN can mix the empty f levels of La with the d levels, which the off-diagonal terms can undo.", "The weights Z, the gaps between the same states and any remark on the bands' order are for the states before they mix.", "The compact d and f levels of Cu and La converge very slowly with the basis in GW, so where they form a band edge, the gap rests on the DFT code's correction for that basis, and may be off by a few tenths of an eV.", "The quasiparticle equation is linearised, but for the off-diagonal terms' effect, which is the difference between its roots with and without them. The weights Z are from the runs without the basis correction.", "The DFT code gives the quasiparticle levels and their correction for the basis, and our own scripts extrapolate them in k-points and interpolate them onto a denser mesh of k-points."]}, "run_times": {"this_property": ["G₀W₀@r²SCAN quasiparticle energies with their ground state, 2 runs (8 atoms, 381 bands, 100 eV screening cutoff): 11 s (16 k-points) and 37 s (50 k-points) on 4 vCPUs (AMD EPYC).", "r²SCAN single point with band energies (8 atoms, 64 k-points, bands at 12 k-points): 5 s on 4 vCPUs (AMD EPYC).", "G₀W₀@r²SCAN quasiparticle energies without the basis correction, with their ground state (8 atoms, 50 k-points, 381 bands, 100 eV screening cutoff): 83 s on 4 vCPUs (Intel Xeon).", "G₀W₀@r²SCAN quasiparticle energies with the basis correction, with their ground state (8 atoms, 50 k-points, 283 bands, 100 eV screening cutoff): 94 s on 4 vCPUs (Intel Xeon).", "G₀W₀@r²SCAN quasiparticle energies with the basis correction and off-diagonal terms, with their ground state (8 atoms, 50 k-points, 342 bands, 100 eV screening cutoff): 3.1 min on 4 vCPUs (Intel Xeon).", "r²SCAN+SOC single point with band energies (8 atoms, 64 k-points, with a search for the band edges over many further k-points): 10 s on 16 vCPUs (AMD EPYC).", "Together these used 30 vCPU-minutes."]}}